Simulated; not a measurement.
{"formula": "La3PTe2", "space_group": "P-3m1", "property": "plasma frequency and Fermi velocity", "method": {"name": "r²SCAN+rVV10", "program": "The DFT code and BoltzTraP2 26.3.1", "known_error": "In our tests on 28 metals, its plasma frequencies missed the measured ones by 13% in the median and were mostly too high, most of all in the magnets Fe and FeSn, at 1.7 and 2.6 times the measured."}, "notes": ["BoltzTraP2 interpolated the bands from 119 irreducible k-points. The sums over the Fermi surface are at 300 K, without spin–orbit coupling. The plasma frequency is Drude's, unscreened. All electrons are taken to have one mean free path λ, which isn't calculated. Correlations that make electrons heavier are left out."], "values": {"plasma_frequency_eV": 3.54, "rms_fermi_velocity_1e5_m_per_s": 5.72, "resistivity_times_mean_free_path_1e-16_ohm_m2": 23.7, "lowest_plasma_frequency_eV": 3.43, "highest_plasma_frequency_eV": 3.74, "resistivity_times_mean_free_path_along_best_axis_1e-16_ohm_m2": 22.1, "resistivity_times_mean_free_path_along_worst_axis_1e-16_ohm_m2": 24.6}, "structure": {"cell": {"a": 4.425, "c": 11.163}, "sites": [["La", "1a", 0, 0, 0], ["La", "2d", "1/3", "2/3", 0.3596], ["P", "1b", 0, 0, 0.5], ["Te", "2d", "1/3", "2/3", 0.8252]], "relaxed_in": "r²SCAN+rVV10", "starting_structure": "a calculated one from the Open Quantum Materials Database"}, "ground_state": {"method": "r²SCAN+rVV10", "program": "dft", "energy_above_hull_meV_per_atom": 11, "magnetic_order": "none"}, "notes_on_the_results": {"notes": ["The plasma frequency is 3.43 eV in the ab plane and 3.74 along c, with a root mean square of 3.54. On their own k-mesh, these sums have 0.46 states per eV and atom at the Fermi level.", "The resistivity times λ is 24.6 × 10⁻¹⁶ Ω m² in the ab plane and 22.1 along c, with a harmonic mean of 23.7.", "The remaining notes are on the crystal's structure and ground state.", "Another structure of this formula, one from Alexandria in space group C2/m, lies 10 meV per atom below the crystal."]}, "run_times": {"this_property": ["r²SCAN+rVV10 single point with band energies (6 atoms, 243 k-points, bands at 60 k-points): 17 s on 4 vCPUs (AMD EPYC).", "r²SCAN+rVV10 single point with band energies, 2 runs (6 atoms, 243 k-points): 8 s (bands at 119 k-points) and 10 s (bands at 320 k-points) on 16 vCPUs (AMD EPYC).", "BoltzTraP2, band interpolation and Boltzmann transport, 2 runs (6 atoms, 3 bands): 4 s (60 irreducible k-points) and 4 s (119 irreducible k-points) on 4 vCPUs (AMD EPYC).", "Together these used 6.5 vCPU-minutes."]}}